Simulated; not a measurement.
{"fragment": "Ru(Me-amd)2(CO)2", "formula": "RuC10H18N4O2", "covered_by": "Me-amd*, 3 in the cell, or 1.9 a nm²", "abbreviations": {"Me-amd": "N,N'-dimethylacetamidinate, C4H9N2"}, "face": "RuAl(100)", "about": "Part of a network of reactions for the thermal atomic layer deposition of RuAl on itself. The slab was cut from the crystal at rev-vdW-DF2's lattice (a = 2.993 Å), and is 8.8 Å thick, with its lowest 57% of atoms held and Al outermost. In rev-vdW-DF2 it had the lowest surface energy of 8 endings of 5 low-index faces that aren't polar, each in its smallest cell, at chemical potentials midway between those of the film's equilibria with its two neighbouring solids. In rev-vdW-DF2's tests of this slab with Cl, CO and an adatom, a finer k-mesh than the energies' moved an energy of adsorption by up to 0.02 eV (0.9%), a wider cell (where the site was the same) by 0.02 eV (0.9%), and more held layers by 0.02 eV (1.2%), where the percentages are of those energies' mean size.", "method": "Plane-wave PAW DFT in our DFT code. rev-vdW-DF2 made the structures and vibrations, from starts that learned potentials proposed, and r²SCAN+rVV10, optB88-vdW and RPBE are single points on those structures. optB88-vdW is close kin to rev-vdW-DF2, so their agreement shows little. RPBE has no dispersion, so it binds large fragments too weakly, to the slab and to each other. A star marks what is adsorbed. Energies are electronic, with no zero-point energy unless they say so. PET-MAD ran with D3 dispersion. The slab is Al72Ru54, with its lowest 72 atoms held, in a cell of 1.61 nm² by 32.5 Å, with a dipole correction. Its k-mesh is 2×2 shifted for structures and 3×3 for energies, which are extrapolated from a Gaussian smearing of 0.2 eV. Each energy had a search for lower electronic states. rev-vdW-DF2's also tested for a magnet, and the other methods have spin only where it found one. In a bond or a structure the slab's atoms are marked (s) and the layer's (l), and z is from the slab's highest atom under the layer alone. Atoms count as bonded within 1.22 times the sum of their covalent radii plus 0.1 Å, and hollows of different stacking aren't told apart. Wavenumbers are with the slab held still, so by the reduced mass the stretch of a bond to one of its atoms is too low, by up to about half where that atom is much the lighter. The layer is held still too, so the stretch of a heavy atom's bond to one of its light atoms can be several times too low. The layer's copies are spectators, and whatever the equation names is added to them. Every structure has that same count, which stay whole on the slab but are arranged anew, and its energy is taken against the layer alone, as its own search arranged it, which needn't be the lowest way. What is added can squeeze the spectators into the rest of a small cell, which can cost more than on a wide face at this coverage. Only a metal atom that is added, bare or in a complex, may bond to spectators, and not if one of its ligands is their like. Any other bond to one counts as another species, and so as another step. Whether such a layer would form, or last at a process's temperature, isn't tested here.", "the_layer_alone_in_rev-vdW-DF2": {"copies_by_their_bonds": {"N to 1 Al (×2)": 3}}, "known_errors": ["Against 9 binding energies of H, O and small molecules on Ru, Rh and Ir, derived from measurements, the mean absolute error was 0.33 eV (29% of the mean size) in rev-vdW-DF2, 0.49 (43%) in r²SCAN+rVV10, 0.33 (29%) in optB88-vdW and 0.29 (25%) in RPBE. In rev-vdW-DF2, all of them were too strong. RPBE's error is mostly that of NH₃ and two alkanes, which it binds too weakly or not at all. In rev-vdW-DF2, 7 differences between them of over 0.2 eV (0.61 on average) were 25% off, and 100% had the right sign. So rev-vdW-DF2 missed our pass mark (0.2 eV and 25%, with differences under 50% off and 85% right in sign). Trends between faces are barely tested. No measured case had a halogen, a precursor or a large ligand, or was on Mo or a compound.", "In all 26 whole reactions that were checked against tabulated enthalpies (of metal halides, carbonyls and RuO₄), all four methods put the way from the gaseous precursor to the film too far uphill, by a mean 1.6 to 1.9 eV a molecule (47% to 57% of the mean size). Their spread doesn't show this error, and how it's shared among the steps is unknown.", "That check is of clean faces. Among spectators only two values were checked, water's binding among O on Ru and CO's barrier to burning among O on Rh (with 0.44 of a layer, against the measured 0.5), and the mean absolute error was 0.18 eV (20% of the mean size) in rev-vdW-DF2, 0.33 (37%) in r²SCAN+rVV10, 0.18 (21%) in optB88-vdW and 0.27 (30%) in RPBE. These are too few for a pass.", "A lower arrangement may exist. A fragment that is no step's reactant has seldom had such a start.", "Of 161 random states and tops on covered faces, a search twice as long from another seed found one lower by over 0.1 eV for 29 (18%), by 1.12 eV at most, and only a higher one for 25. It found one for 1 of the 2 that had none.", "In 14 random cases with no spin in the narrower cells, VASP's r²SCAN+rVV10 gave the saddles' heights over their two ends within 0.008 eV of this program's on average (1.0% of their mean size), and 0.04 eV at worst."], "search": "The learned potential PET-MAD relaxed 56 starts, and then 32 changes to the lowest. The starts brought the free molecule down onto the layer or into a hole in it, or took its poses from the clean face, so a lower form may lie behind a barrier. One more had DFT's state on the clean face, held while the spectators settled. Another learned potential relaxed the lowest again. DFT relaxed 6 of the proposed structures.", "reaction": "Ru(Me-amd)2(CO)2(g) → Ru(Me-amd)2(CO)2*", "its_energy_eV": {"covered": {"rev-vdW-DF2": -1.93, "r²SCAN+rVV10": -2.01, "optB88-vdW": -2.37, "RPBE": 1.49, "range": "3.86 eV, 198% of their mean size (0.44 eV without RPBE)", "signs": "differ, but only by RPBE's"}, "clean": {"rev-vdW-DF2": -2.19, "r²SCAN+rVV10": -2.23, "optB88-vdW": -2.43, "RPBE": -0.07}}, "rise_from_the_clean_face_eV": {"rev-vdW-DF2": 0.26, "r²SCAN+rVV10": 0.22, "optB88-vdW": 0.06, "RPBE": 1.56, "range": "1.50 eV, 286% of their mean size (0.20 eV without RPBE)", "signs": "agree"}, "in_rev-vdW-DF2": {"bonded": "N to 1 Al; O to 1 Al (×2); C to 1 Al", "bonded_on_the_clean_face": "Ru to 1 Al; N to 1 Al; O to 1 Al (×2); C to 1 Al", "bonds_to_the_slab_Å": {"N21–Al(s)": [1.98], "O33–Al(s)": [2.13], "C34–Al(s)": [2.05], "O35–Al(s)": [2.01]}, "own_bonds_Å": {"Ru1–N6": 2.12, "C2–N6": 1.43, "N6–C7": 1.32, "C7–C8": 1.5, "Ru1–N12": 2.13, "C7–N12": 1.34, "N12–C13": 1.44, "C17–N21": 1.45, "N21–C22": 1.35, "C22–C23": 1.51, "Ru1–N27": 2.1, "C22–N27": 1.32, "N27–C28": 1.46, "Ru1–C32": 1.81, "C32–O33": 1.22, "Ru1–C34": 1.98, "C34–O35": 1.28}, "bader_charge_e": -2.22, "bader_charges_e": {"Ru1": 0.98, "C2": 0.38, "N6": -1.15, "C7": 1.03, "C8": 0.01, "N12": -1.14, "C13": 0.38, "C17": 0.33, "N21": -1.32, "C22": 1.03, "C23": -0.0, "N27": -1.12, "C28": 0.33, "C32": 0.52, "O33": -1.3, "C34": 0.11, "O35": -1.28}, "work_function_eV": {"the_layer_alone": 2.26, "with_it": 2.17}, "to_the_nearest_spectators_Å": ["H26–H(l) 2.11", "O33–H(l) 2.24", "O35–H(l) 2.26"], "structure_Å": "Ru1 0.00 0.00 2.94; C2 3.20 -0.57 3.58; H3 3.79 -1.36 4.09; H4 3.60 0.41 3.90; H5 3.38 -0.67 2.50; N6 1.79 -0.66 3.85; C7 1.19 -1.39 4.77; C8 1.85 -2.30 5.77; H9 2.94 -2.22 5.73; H10 1.57 -3.35 5.58; H11 1.52 -2.05 6.79; N12 -0.14 -1.20 4.69; C13 -1.11 -2.06 5.32; H14 -0.77 -2.42 6.31; H15 -1.34 -2.95 4.70; H16 -2.05 -1.51 5.48; C17 -3.47 -2.65 2.45; H18 -4.47 -2.87 2.01; H19 -3.59 -2.68 3.55; H20 -2.80 -3.47 2.16; N21 -2.91 -1.39 1.99; C22 -3.02 -0.37 2.86; C23 -4.28 -0.21 3.68; H24 -4.11 -0.38 4.76; H25 -5.06 -0.90 3.33; H26 -4.65 0.81 3.57; N27 -2.03 0.50 2.99; C28 -2.26 1.69 3.82; H29 -2.65 1.43 4.82; H30 -2.97 2.39 3.34; H31 -1.31 2.21 3.96; C32 0.71 1.43 2.09; O33 1.30 2.49 1.95; C34 0.35 -1.38 1.57; O35 -0.25 -2.49 1.79; Al(s) -2.69 -1.13 0.04; Al(s) 1.53 3.09 -0.09; Al(s) 1.49 -1.12 -0.12; Al(s) -0.55 -3.21 -0.07; H(l) -6.57 1.18 2.78; H(l) 3.23 3.62 2.18; H(l) 1.29 -3.56 3.04"}, "run_times": ["a search for a fragment's layers with the learned potential PET-MAD (246 atoms): 6,100 s on 16 vCPUs (AMD EPYC).", "anneals by molecular dynamics, and relaxations with a learned potential, and not DFT (171 atoms): 100 s on one shared H100.", "relaxations with a learned potential, and not DFT, 2 runs (171 to 206 atoms): 1 to 3 s each on one shared H100.", "rev-vdW-DF2 relaxation of a slab in our DFT code, 10 runs (171 to 206 atoms): 250 to 4,186 s each on 16 vCPUs (AMD EPYC, Intel Xeon).", "rev-vdW-DF2 single point on a slab in our DFT code, with a search for lower electronic states, 2 runs (171 atoms): 61 to 343 s each on 16 vCPUs (AMD EPYC).", "a search for a fragment's poses with the learned potential PET-MAD (161 atoms): 1,604 s on 16 vCPUs (AMD EPYC).", "a search for a fragment's poses among spectators with the learned potential PET-MAD (206 atoms): 1,252 s on 16 vCPUs (AMD EPYC).", "a search for spectators' places around a held fragment with the learned potential PET-MAD (206 atoms): 443 s on 16 vCPUs (AMD EPYC).", "a run of our DFT code that needed more memory (171 atoms): 846 s on 16 vCPUs (Intel Xeon).", "rev-vdW-DF2 single point on a slab in our DFT code, with a search for lower electronic states, 3 runs (171 to 206 atoms): 242 to 433 s each on 32 vCPUs (AMD EPYC, Intel Xeon).", "r²SCAN+rVV10 single point on a slab in our DFT code, with a search for lower electronic states (171 atoms): 296 s on 16 vCPUs (AMD EPYC).", "optB88-vdW single point on a slab in our DFT code, with a search for lower electronic states (171 atoms): 94 s on 16 vCPUs (AMD EPYC).", "RPBE single point on a slab in our DFT code, with a search for lower electronic states (171 atoms): 140 s on 16 vCPUs (AMD EPYC).", "rev-vdW-DF2 force constants of an adsorbate by finite differences in our DFT code, 6 runs (206 atoms): 1,301 to 4,468 s each on 16 vCPUs (AMD EPYC, Intel Xeon).", "r²SCAN+rVV10 single point on a slab in our DFT code, with a search for lower electronic states (206 atoms): 174 s on 32 vCPUs (AMD EPYC).", "optB88-vdW single point on a slab in our DFT code, with a search for lower electronic states (206 atoms): 80 s on 32 vCPUs (AMD EPYC).", "RPBE single point on a slab in our DFT code, with a search for lower electronic states (206 atoms): 69 s on 32 vCPUs (Intel Xeon)."]}